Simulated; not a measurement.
{"formula": "Ba2Si3O8", "space_group": "P2_1", "property": "Seebeck coefficient against doping and temperature", "of": {"carriers": "electrons"}, "method": {"name": "Boltzmann equation at a constant relaxation time, on r²SCAN's bands with spin–orbit coupling", "program": "The DFT code and BoltzTraP2 26.3.1", "known_error": "In our only tests with gaps over 1 eV in r²SCAN, on three oxides and TiCoSb, whose gaps reach 2.2 eV, it fell short of all 14 measured coefficients, typically by a third. Our checks add no k-points between the lines that a note describes, so a value can occasionally be off by several times what they show, above all where many bands cross near an edge, as in a supercell."}, "notes": ["Each mass is that of one parabolic band with as many electrons and the same conductivity or Seebeck coefficient.", "The values without an axis are for grains of all orientations side by side. In so low a symmetry the axes are the conductivity's principal ones, which are found anew at each doping and temperature.", "While one sign of carrier conducts, the coefficient depends on how the relaxation time changes with energy, and not on its length. The second set of values has scattering in proportion to the density of states, which in doped crystals missed measurements by more, nearly always falling short, and sometimes had the wrong sign.", "The highest power factor is sought among the dopings of 10¹⁷ to 10²¹ per cm³ that give the coefficient the carriers' own sign, and leave the Fermi level within 0.5 eV of the gap.", "Doping only moves the Fermi level in the static crystal's bands, which is crude at 10²¹ per cm³. Phonon drag and polarons are left out, and whether the crystal can be so doped or so heated isn't calculated.", "The remaining notes are on the crystal's structure and ground state.", "The gap in r²SCAN is typically 20 to 30% too narrow, by our tests."], "caution": "Some of these results are doubtful; see the notes after them.", "values": {"net_doping_per_cm3": [1e+18, 1e+19, 1e+20, 1e+21], "seebeck_coefficient_microvolt_per_K": {"300 K": [-397, -207, -66, null], "600 K": [-487, -291, -118, null], "900 K": [-537, -340, -155, null]}, "seebeck_coefficient_with_scattering_by_density_of_states_microvolt_per_K": {"300 K": [-353, -167, -42, null], "600 K": [-440, -246, -82, null], "900 K": [-489, -293, -114, null]}, "seebeck_coefficient_by_axis_microvolt_per_K": {"best conducting": {"300 K": [-397, -207, -66, null], "600 K": [-487, -292, -118, null], "900 K": [-538, -341, -157, null]}, "second": {"300 K": [-397, -207, -67, null], "600 K": [-487, -291, -118, null], "900 K": [-534, -337, -149, null]}, "third": {"300 K": [-397, -206, -65, null], "600 K": [-486, -291, -118, null], "900 K": [-539, -342, -159, null]}}, "conductivity_over_relaxation_time_1e18_per_ohm_m_s": {"300 K": [0.059, 0.58, 5.6, null], "600 K": [0.057, 0.57, 5.5, null], "900 K": [0.055, 0.55, 5.3, null]}, "conductivity_over_relaxation_time_by_axis_1e18_per_ohm_m_s": {"best conducting": {"300 K": [0.064, 0.64, 6.2, null], "600 K": [0.063, 0.63, 6.0, null], "900 K": [0.061, 0.6, 5.8, null]}, "second": {"300 K": [0.058, 0.57, 5.5, null], "600 K": [0.056, 0.56, 5.4, null], "900 K": [0.054, 0.53, 5.1, null]}, "third": {"300 K": [0.054, 0.54, 5.1, null], "600 K": [0.052, 0.52, 5.0, null], "900 K": [0.05, 0.5, 4.8, null]}}, "fermi_level_above_the_conduction_band_bottom_eV": {"300 K": [-0.05, 0.02, 0.16, null], "600 K": [-0.16, -0.04, 0.14, null], "900 K": [-0.29, -0.11, 0.12, null]}, "conductivity_mass_in_electron_masses": {"300 K": [0.48, 0.48, 0.51, null], "600 K": [0.49, 0.5, 0.51, null], "900 K": [0.51, 0.52, 0.54, null]}, "seebeck_mass_in_electron_masses": {"300 K": [0.47, 0.47, 0.48, null], "600 K": [0.47, 0.48, 0.48, null], "900 K": [0.47, 0.47, 0.46, null]}, "highest_power_factor_over_relaxation_time_1e10_W_per_m_K2_s": {"300 K": 2.9, "600 K": 7.8, "900 K": 13}, "doping_at_that_power_factor_per_cm3": {"300 K": 3e+19, "600 K": 7e+19, "900 K": 1e+20}, "seebeck_coefficient_at_that_power_factor_microvolt_per_K": {"300 K": -132, "600 K": -138, "900 K": -155}, "gap_of_these_bands_eV": 5.2}, "structure": {"cell": {"a": 12.47, "b": 4.693, "c": 13.992, "beta": 93.49}, "sites": [["Ba", "2a", 0.0819, 0, 0.1107], ["Ba", "2a", 0.083, 0.9547, 0.6112], ["Ba", "2a", 0.356, 0.4678, 0.5308], ["Ba", "2a", 0.3568, 0.4554, 0.0329], ["Si", "2a", 0.1498, 0.0221, 0.3886], ["Si", "2a", 0.1506, 0.9311, 0.8884], ["Si", "2a", 0.2236, 0.4323, 0.7752], ["Si", "2a", 0.224, 0.5289, 0.2758], ["Si", "2a", 0.4715, 0.5256, 0.812], ["Si", "2a", 0.475, 0.5268, 0.3123], ["O", "2a", 0.0293, 0.9531, 0.4153], ["O", "2a", 0.0309, 0.0097, 0.9152], ["O", "2a", 0.1409, 0.6031, 0.8424], ["O", "2a", 0.1469, 0.356, 0.3475], ["O", "2a", 0.184, 0.8576, 0.2898], ["O", "2a", 0.1898, 0.1003, 0.7923], ["O", "2a", 0.213, 0.4494, 0.1659], ["O", "2a", 0.2135, 0.499, 0.6644], ["O", "2a", 0.2352, 0.9539, 0.9787], ["O", "2a", 0.2347, 0.9815, 0.4778], ["O", "2a", 0.3428, 0.49, 0.8272], ["O", "2a", 0.3457, 0.4971, 0.3253], ["O", "2a", 0.4649, 0.9468, 0.5886], ["O", "2a", 0.4657, 0.9443, 0.0901], ["O", "2a", 0.4962, 0.8587, 0.7855], ["O", "2a", 0.4986, 0.3592, 0.7136]], "relaxed_in": "r²SCAN", "starting_structure": "a calculated one from the Materials Project"}, "ground_state": {"method": "r²SCAN", "program": "dft", "energy_above_hull_meV_per_atom": 0, "magnetic_order": "none"}, "notes_on_the_results": {"notes": ["The bands have a gap of 5.20 eV, against a gap of 5.20 eV without spin–orbit coupling.", "The sums count the calculated bands' states within 1.2 eV of the band edges, with BoltzTraP2's limit on the Fermi function's argument (fd._FD_XMAX) set to 60. For the second set, our script finds the mean squared velocity at each energy in bins of 0.005 meV, on up to eight randomly shifted k-meshes.", "BoltzTraP2 interpolated the bands from 419 k-points that symmetry leaves distinct, and misses further points near the edges by about 1 meV. The crystal's lattice planes lie up to 14.0 Å apart, so each k-point near a band edge was put on a line of 16 across the zone, at right angles to those planes. As a check, the sums were repeated with lines of half as many, and with a Fourier series that is smoother from one line to the next, each time with other random shifts. That changes the given tables of Seebeck coefficients and conductivities by 2% or less, with a coefficient's size taken as at least 86 μV/K and at most 500.", "A null Seebeck coefficient at one doping is where the Fermi level would lie over 0.5 eV beyond the gap, which wasn't calculated."]}, "run_times": {"this_property": ["r²SCAN+SOC single point with band energies, 3 runs (52 atoms, 12 k-points): from 1.7 min (bands at 18 k-points) to 5.0 min (bands at 47 k-points) on 16 vCPUs (AMD EPYC), summing to 11 min.", "r²SCAN+SOC single point with band energies, 3 runs (52 atoms, 12 k-points): from 9.0 min (bands at 110 k-points) to 18 min (bands at 111 k-points) on 16 vCPUs (Intel Xeon), summing to 42 min.", "BoltzTraP2, band interpolation and Boltzmann transport, 3 runs (52 atoms, 70 bands): from 55 s (213 irreducible k-points) to 74 s (419 irreducible k-points) on 4 vCPUs (Intel Xeon), summing to 3.2 min.", "Together these used 14 vCPU-hours."]}}